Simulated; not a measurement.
{"formula": "Cu3Au", "space_group": "Pm-3m", "property": "relaxed structure and ground state", "method": {"name": "vdW-DF2", "program": "VASP 6.6.1", "in_general": "The crystal is relaxed with density functional theory in VASP, a plane-wave PAW code, using vdW-DF2, a nonlocal van der Waals functional, with spin. DFT starts from a learned potential's guess (PET-MAD or PET-OMat) where that lies near the starting structure, and from the starting structure too where the guess goes far. A few collinear magnetic orders are tried wherever a moment survives, and the relaxation keeps the starting symmetry unless such an order lowers it. All this is at 0 K, for perfectly ordered crystals, without zero-point energy, spin–orbit coupling or a Hubbard U. VASP gives the energies, forces and stresses, and our own optimiser moves the atoms and the cell, with the stress corrected for the finite cutoff.", "caveats": ["It also exists as a random alloy. This is the ordered form, which has the same cubic axes."]}, "structure": {"cell": {"a": 3.923}, "sites": [["Cu", "3c", 0, 0.5, 0.5], ["Au", "1a", 0, 0, 0]], "relaxed_in": "vdW-DF2", "starting_structure": "a measured one from the Crystallography Open Database", "before_relaxation": {"space_group": "Pm-3m", "cell": {"a": 3.74}, "sites": [["Cu", "3c", 0, 0.5, 0.5], ["Au", "1a", 0, 0, 0]]}}, "values": {"volume_Å3_per_atom": 15.1, "density_g_per_cm3": 10.66, "formation_energy_eV_per_atom": -0.023, "band_gap_eV": 0.0, "magnetic_order": "none"}, "measured": ["Measured at an unlisted temperature: a = 3.740 Å (Crystal Structures, page 89, 1973; COD 9013496). The relaxed volume is 15.4% larger."], "notes_on_the_results": {"notes": ["Relaxed Cu₃Au: space group Pm-3m, 4 atoms in the primitive cell, 15.10 Å³ per atom, 10.66 g/cm³", "Neighbours: Cu has 8 Cu at 2.77 Å and 4 Au at 2.77 Å [cuboctahedron]. Au has 12 Cu at 2.77 Å [cuboctahedron]. The shortest Au–Au distance is 3.92 Å.", "Formation energy: −0.023 eV per atom, from fcc Cu (space group Fm-3m) and fcc Au (space group Fm-3m).", "Magnetism: no moments. No lower state came from starting with parallel spins.", "Band gap (vdW-DF2): none, so it is a metal. The density of states at the Fermi level, averaged over about 0.1 eV, is 0.29 per eV per atom."]}, "run_times": {"this_calculation": ["VASP, vdW-DF2 single point, 3 runs (4 atoms, light settings): from 14 s (500 k-points) to 38 s (500 k-points, spin-polarised) on 16 vCPUs (Intel Xeon), summing to 71 s.", "The learned potential PET-OMat, finite-difference Hessian to precondition DFT's relaxation, 2 runs (4 atoms): 11 to 13 s each on 4 vCPUs (AMD EPYC).", "VASP, vdW-DF2 relaxation, 2 runs (4 atoms): 67 s (500 k-points, 4 steps) and 2.1 min (2,048 k-points, 3 steps) on 16 vCPUs.", "VASP, vdW-DF2 single point with band energies (4 atoms, 686 k-points, bands at 85 k-points): 57 s on 16 vCPUs (AMD EPYC).", "Together these used 87 vCPU-minutes."]}}